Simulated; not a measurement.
{"formula": "TlGaSe2", "space_group": "C2/c", "property": "orbital make-up of the electronic states", "method": {"name": "r²SCAN+rVV10, with Löwdin's projections of the states", "program": "our DFT code", "known_error": "In our tests on 61 crystals, our DFT code and VASP agreed within 0.05 eV on a centre and 1 point on a share nine times in ten, but another choice of orbitals often changes a share by 10 to 60% of itself, and typically moves a centre by 0.1 eV, or by 0.3 for an early metal's d and 0.7 for a metal's p."}, "notes": ["Our DFT code projects the states on free atoms' orbitals, made orthogonal by Löwdin's method, and our own script averages over energy, so counts and shares are approximate.", "A shell's centre is the mean energy of the middle 80% of its filled states, over all its element's atoms, and its marks are the means around their 10% and 90% points. Its count includes its share of the bonds, so a formally empty shell has one too.", "Energies are from the valence-band top, and states are counted down to −17 eV. A shell may have gaps between its marks, so its centre is a mean and needn't be a level. Weight in a distant band can pull a mark far out, and the centre too.", "The shares of the highest filled and the lowest empty state are means over any states that are degenerate with them. Those within 0.3 eV can differ, since a flatter band nearby can outweigh that state.", "The rest of the states lies in shells that aren't named, such as most elements' outer s, or in no orbital, as between the atoms.", "These states are calculated without spin–orbit coupling, which would split Se 4p and Tl 6p.", "The remaining notes are on the crystal's structure and ground state.", "The gap in r²SCAN+rVV10 is typically 20 to 30% too narrow, by our tests.", "With spin–orbit coupling a gap in r²SCAN+rVV10 is usually too narrow, so it needn't be nearer the real one than the gap without."], "caution": "The crystal's structure or ground state is in some doubt; see the notes after the results.", "structure": {"cell": {"a": 10.753, "b": 10.746, "c": 15.628, "beta": 100.84}, "sites": [["Tl", "8f", 0.0471, 0.2002, 0.391], ["Tl", "8f", 0.2165, 0.4426, 0.119], ["Ga", "8f", 0.0999, 0.1839, 0.6622], ["Ga", "8f", 0.1475, 0.4311, 0.8405], ["Se", "4e", 0, 0.4337, 0.25], ["Se", "4e", 0, 0.9546, 0.25], ["Se", "8f", 0.0499, 0.306, 0.9361], ["Se", "8f", 0.2045, 0.0632, 0.5667], ["Se", "8f", 0.2391, 0.1936, 0.2469]], "relaxed_in": "r²SCAN+rVV10", "starting_structure": "a measured one from the Crystallography Open Database"}, "values": {"filled_shells": {"Tl 6s": {"electrons_per_atom": 1.9, "centre_eV": -4.65, "lower_mark_eV": -6.3, "upper_mark_eV": -1.3}, "Tl 6p": {"electrons_per_atom": 0.9, "centre_eV": null, "lower_mark_eV": null, "upper_mark_eV": -1.2}, "Ga 4s": {"electrons_per_atom": 1.0, "centre_eV": -7.36, "lower_mark_eV": -13.5, "upper_mark_eV": -4.4}, "Ga 4p": {"electrons_per_atom": 1.8, "centre_eV": null, "lower_mark_eV": null, "upper_mark_eV": -1.9}, "Se 4p": {"electrons_per_atom": 4.5, "centre_eV": -2.46, "lower_mark_eV": -5.8, "upper_mark_eV": -0.9}}, "shares_within_0.3_eV_of_the_valence_band_top_percent": {"Se 4p": 73, "Tl 6s": 20, "Tl 6p": 3, "Ga 4p": 1, "the rest": 2}, "shares_within_0.3_eV_of_the_conduction_band_bottom_percent": {"Tl 6p": 52, "Ga 4p": 14, "Ga 4s": 12, "Se 4p": 9, "Tl 6s": 1, "the rest": 12}, "shares_of_the_highest_filled_state_percent": {"Se 4p": 76, "Tl 6s": 21, "Tl 6p": 1, "Ga 4p": 1, "the rest": 2}, "shares_of_the_lowest_empty_state_percent": {"Tl 6p": 54, "Ga 4p": 15, "Ga 4s": 12, "Se 4p": 7, "the rest": 12}}, "ground_state": {"method": "r²SCAN+rVV10", "program": "our DFT code", "energy_above_hull_meV_per_atom": 0, "magnetic_order": "none"}, "notes_on_the_results": {"notes": ["Part of Tl 6p lies far down, among the s bands, which pull its lower mark down to −13.0 eV, and can pull its centre too, which comes out at −4.13 eV, so neither is given as a value.", "Part of Ga 4p lies far down, among the s bands, which pull its lower mark down to −12.9 eV, and can pull its centre too, which comes out at −5.76 eV, so neither is given as a value.", "The remaining notes are on the crystal's structure and ground state.", "The ground state's band edges weren't searched for again with spin–orbit coupling, so its gap with that may be too wide."]}, "run_times": {"this_property": ["Our DFT code, r²SCAN+rVV10 single point with density of states (32 atoms, 48 k-points, 256-point k-mesh for the density of states): 5.4 min on 16 vCPUs (Intel Xeon)."]}}